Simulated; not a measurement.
{"formula": "CaY2Si2S8", "space_group": "Cc", "property": "band gap under pressure", "method": {"name": "r²SCAN, from cells of slightly less and more volume with the shape and atoms relaxed, at 0 K", "program": "dft", "known_error": "In our tests of r²SCAN on nine mostly stiff crystals without moments, the gap's dE/d ln V was on average 1.0 eV from the measured one and its dE/dP 7 meV per GPa, though a soft crystal's error per GPa can be many times that."}, "notes": ["The remaining notes are on the crystal's structure and ground state.", "The gap in r²SCAN is typically 20 to 30% too narrow, by our tests."], "values": {"gap_slope_with_pressure_meV_per_GPa": -39.0, "gap_slope_with_log_volume_eV": 1.72, "least_direct_gap_slope_with_log_volume_eV": 1.54, "hydrostatic_bulk_modulus_GPa": 44.0}, "structure": {"cell": {"a": 15.19, "b": 8.935, "c": 9.961, "beta": 120.45}, "sites": [["Ca", "4a", 0, 0.0752, 0], ["Y", "4a", 0.1661, 0.4325, 0.4824], ["Y", "4a", 0.3204, 0.0993, 0.9935], ["Si", "4a", 0.0773, 0.2625, 0.7179], ["Si", "4a", 0.2551, 0.2392, 0.2664], ["S", "4a", 0.0951, 0.0502, 0.8198], ["S", "4a", 0.1069, 0.3223, 0.182], ["S", "4a", 0.2263, 0.3467, 0.7924], ["S", "4a", 0.26, 0.0155, 0.2013], ["S", "4a", 0.3263, 0.3711, 0.1696], ["S", "4a", 0.3324, 0.2503, 0.5132], ["S", "4a", 0.494, 0.2414, 0.9708], ["S", "4a", 0.4981, 0.0934, 0.2878]], "relaxed_in": "r²SCAN", "starting_structure": "a guess, made by putting other elements into another crystal's structure, and relaxing or resizing it with learned potentials"}, "ground_state": {"method": "r²SCAN", "program": "dft", "energy_above_hull_meV_per_atom": 4, "band_gap_eV": 3.11, "magnetic_order": "none"}, "notes_on_the_results": {"notes": ["With 2% less and more volume (steps of 0.02 in ln V), and the shape and atoms relaxed, the pressure changes by +0.94 and −0.82 GPa, which is a bulk modulus of 44.0 GPa. Each 1% of volume changes a by 0.38%, b by 0.48% and c by 0.27%, and the angles too.", "The r²SCAN gap changes by −35 meV when squeezed and by +34 meV when stretched, so dE/d ln V is 1.72 eV and dE/dP is −39.0 meV per GPa.", "The least direct gap changes by −33 meV when squeezed and by +29 meV when stretched, so its dE/d ln V is 1.54 eV and its dE/dP is −35.0 meV per GPa."]}, "run_times": {"this_property": ["r²SCAN relaxation in a fixed cell, 9 runs (26 atoms, 72 k-points): from 25 s (3 steps) to 1.9 min (6 steps) on 16 vCPUs, summing to 8.5 min.", "r²SCAN single point with band energies, 3 runs (26 atoms, bands at 30 k-points): from 13 s (24 k-points) to 17 s (16 k-points) on 16 vCPUs, summing to 45 s.", "Together these used 2.5 vCPU-hours."]}}